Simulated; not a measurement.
{"formula": "Ba3CaAu4", "space_group": "P4/mmm", "property": "plasma frequency and Fermi velocity", "method": {"name": "r²SCAN", "program": "The DFT code and BoltzTraP2 26.3.1", "known_error": "In our tests on 28 metals, its plasma frequencies missed the measured ones by 13% in the median and were mostly too high, most of all in the magnets Fe and FeSn, at 1.7 and 2.6 times the measured."}, "notes": ["BoltzTraP2 interpolated the bands from 598 irreducible k-points. The sums over the Fermi surface are at 300 K, without spin–orbit coupling. The plasma frequency is Drude's, unscreened. All electrons are taken to have one mean free path λ, which isn't calculated. Correlations that make electrons heavier are left out."], "structure": {"cell": {"a": 3.899, "c": 15.55}, "sites": [["Ba", "1a", 0, 0, 0], ["Ba", "2g", 0, 0, 0.2614], ["Ca", "1b", 0, 0, 0.5], ["Au", "2h", 0.5, 0.5, 0.1304], ["Au", "2h", 0.5, 0.5, 0.4024]], "relaxed_in": "r²SCAN", "starting_structure": "a calculated one from the Alexandria database"}, "values": {"plasma_frequency_eV": 4.25, "rms_fermi_velocity_1e5_m_per_s": 5.31, "resistivity_times_mean_free_path_1e-16_ohm_m2": 15.7, "lowest_plasma_frequency_eV": 4.24, "highest_plasma_frequency_eV": 4.25, "resistivity_times_mean_free_path_along_best_axis_1e-16_ohm_m2": 15.1, "resistivity_times_mean_free_path_along_worst_axis_1e-16_ohm_m2": 17.1}, "ground_state": {"method": "r²SCAN", "program": "dft", "energy_above_hull_meV_per_atom": 41, "magnetic_order": "none"}, "notes_on_the_results": {"notes": ["The plasma frequency is 4.25 eV in the ab plane and 4.24 along c, with a root mean square of 4.25. On their own k-mesh, these sums have 0.72 states per eV and atom at the Fermi level.", "The resistivity times λ is 15.1 × 10⁻¹⁶ Ω m² in the ab plane and 17.1 along c, with a harmonic mean of 15.7."]}, "run_times": {"this_property": ["r²SCAN single point with band energies, 2 runs (8 atoms, 196 k-points): 25 s (bands at 44 k-points) and 36 s (bands at 98 k-points) on 4 vCPUs (AMD EPYC).", "r²SCAN single point with band energies, 5 runs (8 atoms, 196 k-points): from 11 s (bands at 225 k-points) to 19 s (bands at 320 k-points) on 16 vCPUs, summing to 79 s.", "BoltzTraP2, band interpolation and Boltzmann transport, 4 runs (8 atoms, 7 bands): from 7 s (44 irreducible k-points) to 10 s (598 irreducible k-points) on 4 vCPUs (AMD EPYC), summing to 32 s.", "Together these used 27 vCPU-minutes."]}}